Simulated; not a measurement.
{"formula": "Sb2OS2", "space_group": "Cmc2_1", "property": "spin–orbit splittings at the band edges", "method": {"name": "r²SCAN with spin–orbit coupling", "program": "dft", "known_error": "In our tests on 11 semiconductors with no atom heavier than tellurium, r²SCAN's split-off energies were typically 5% under the measured ones (in Carrier and Wei, arXiv:cond-mat/0403409), while its gaps are usually too narrow, and its spin splittings have had only one test against measurement (Sakano et al., arXiv:1205.3005)."}, "notes": ["The bands, and so the gap, were made self-consistent with spin–orbit coupling, with no atom moved.", "Coordinates of k are in the reciprocal axes of the conventional cell.", "The remaining notes are on the crystal's structure and ground state.", "Without spin–orbit coupling, a narrow gap in r²SCAN+rVV10 of a compound of Sb, Te, Hg or Tl can be too wide as well as too narrow."], "caution": "The crystal's structure or ground state is in some doubt; see the notes after the results.", "values": {"r²SCAN_gap_without_the_coupling_eV": 0.75, "r²SCAN_gap_with_the_coupling_eV": 0.71, "valence_top_at": "zone-boundary point k = (0, 1, 0)", "conduction_bottom_at": "near k = (0, 0.98, 0.01)", "valence_spin_splitting_meV": 0, "valence_spin_splitting_coefficient_α_eV_Å": "under 0.05", "conduction_spin_splitting_meV": 10, "conduction_spin_splitting_coefficient_α_eV_Å": 0.64}, "structure": {"cell": {"a": 3.825, "b": 15.995, "c": 6.991}, "sites": [["Sb", "4a", 0, 0.0709, 0], ["Sb", "4a", 0, 0.3425, 0.1204], ["O", "4a", 0, 0.1052, 0.7084], ["S", "4a", 0, 0.3073, 0.4821], ["S", "4a", 0, 0.4695, 0.8745]], "relaxed_in": "r²SCAN+rVV10", "starting_structure": "a calculated one from the Alexandria database"}, "ground_state": {"method": "r²SCAN+rVV10", "program": "dft", "energy_above_hull_meV_per_atom": 102, "magnetic_order": "none"}, "notes_on_the_results": {"notes": ["Without the coupling, neither edge is a threefold level that lies clear of the other bands, so no split-off energy is given.", "Spins at the valence edge: the band's two branches lie within 1 meV of each other. Near the zone-boundary point k = (0, 1, 0) they have no splitting that is linear in k, or one with a coefficient under 0.05 eV Å. The fit gives about 0.012, which is too small to be resolved here.", "Spins at the conduction edge: the band's two branches lie 10 meV apart. The edge lies 0.012 Å⁻¹ from the zone-boundary point k = (0, 1, 0), where time reversal makes them meet, and 3.0 meV lower than the band there. Near that point they part by 2αk, with a linear coefficient α of 0.64 eV Å along [0 1 0], 0.12 along [1 0 0], and next to nothing at right angles to both. The edge's offset is partly in a direction with less splitting, and parts the levels only as 0.008 Å⁻¹ would at the largest α. The spins keep mostly to one axis, along [1 0 0]. Their component along it makes up 96% of their squared length, with each direction of k weighted by its splitting squared. Rashba's pattern makes up 69% of the spins' squared length, with the same weights.", "The remaining notes are on the crystal's structure and ground state.", "The crystal lies 102 meV per atom above another structure of this formula, a measured one (COD 9009342) in space group P-1."]}, "run_times": {"this_property": ["r²SCAN single point, 2 runs (10 atoms): 11 s (48 k-points) and 14 s (200 k-points) on 4 vCPUs (Intel Xeon).", "r²SCAN single point with band energies (10 atoms, 144 k-points, bands at 142 k-points): 17 s on 16 vCPUs (Intel Xeon).", "r²SCAN single point with band energies (10 atoms, 144 k-points, bands at 12 k-points): 16 s on 4 vCPUs (Intel Xeon).", "r²SCAN+SOC single point with band energies (10 atoms, 80 k-points, with a search for the band edges over many further k-points): 41 s on 16 vCPUs (Intel Xeon).", "Together these used 18 vCPU-minutes."]}}